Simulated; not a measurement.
{"formula": "Cu3GeO4", "space_group": "Cm", "property": "magnetic ground state among collinear orders", "method": {"name": "r²SCAN", "program": "dft", "known_error": "On oxides and halides that come out as metals without a U in our tests, it told rightly whether a magnet has a net moment or is an antiferromagnet in 25 of 44, and gave moments to 32 of 38 that have no magnetic order. Its competing phases and elements may have used one too. Put on one zero, their energies agreed within 0.13 meV per atom in nine of ten, but about one magnetic run in fifty ended in another state."}, "notes": ["The moments are spins alone, and a site's is that within a sphere whose radius is about 0.4 of its atom's shortest bond.", "A label such as Cu1 counts that element's sites, in the structure's order.", "r²SCAN binds monovalent Cu in oxides too weakly against divalent Cu and the metal, by about 0.1 eV for each Cu atom in our test against measurement. So it makes Cu₂O unstable against CuO and Cu, though the real one is stable.", "Without a U, r²SCAN can turn an insulating oxide or halide with moments into a metal.", "r²SCAN can give a metal moments that are too large, or that the real one lacks, and can choose the wrong order."], "caution": "Some of these results are doubtful; see the notes after them.", "structure": {"cell": {"a": 6.321, "b": 6.408, "c": 5.472, "beta": 122.81}, "sites": [["Cu", "2a", 0, 0, 0], ["Cu", "4b", 0.0251, 0.2224, 0.6063], ["Ge", "2a", 0.5724, 0, 0.1437], ["O", "2a", 0.4825, 0, 0.396], ["O", "2a", 0.908, 0, 0.3141], ["O", "4b", 0.449, 0.2143, 0.9039]], "relaxed_in": "r²SCAN", "starting_structure": "a guess, made by putting other elements into a known structure and scaling its cell"}, "values": {"magnetic_order": "ferromagnetic", "kind_of_order_is_decided_in_this_method": false, "net_moment_μB_per_formula_unit": 1.0, "magnetisation_T": 0.13, "site_moments_μB": {"Cu1": 0.28, "Cu2": 0.28, "O2": 0.07, "O3": 0.04, "O1": 0.06}, "spin_polarisation_at_fermi_level_percent": -100, "whole_band_gap_of_the_insulating_spin_eV": 0.66, "list_of_orders_from_another_structure_or_filling": [{"order": "parallel spins", "energy_meV_per_magnetic_atom": 0}, {"order": "spins opposed in half of the Cu–Cu pairs at 4.54 Å and half at 5.55 Å (0.3 μB on only 1/3 of the Cu)", "energy_meV_per_magnetic_atom": 12.6}, {"order": "spins opposed in all of the Cu–Cu pairs at 4.54 Å and half at 5.55 Å (0.3 μB on only 1/3 of the Cu)", "energy_meV_per_magnetic_atom": 12.6}, {"order": "spins opposed in none of the Cu–Cu pairs at 4.54 Å and all at 5.55 Å (0.3 μB on only 1/3 of the Cu)", "energy_meV_per_magnetic_atom": 12.8}]}, "ground_state": {"method": "r²SCAN", "program": "dft", "energy_above_hull_meV_per_atom": 122}, "notes_on_the_results": {"notes": ["By their coarse meshes of k-points, the list's energies can be several meV off.", "The runs in the list of orders had another structure, spin state or filling of the orbitals than the ground state, so their energies don't measure the coupling of its spins.", "The polarisation is averaged over about 0.1 eV, and is negative since it favours the minority spin.", "The crystal's relaxation began in space group I-42m with 8 atoms in the primitive cell, and didn't keep that symmetry.", "The magnetic order is undecided, since the lowest states are too close to rank with confidence. One of them has opposed spins and no net moment, and the values are for another.", "This is the lowest state found from 11 collinear starts. The list's distances and energies, per Cu, are from rougher runs with fewer k-points, on the structure to which parallel spins first relaxed. With the two compared states relaxed and with the full k-points, the best other state (spins opposed in half of the pairs at 3.21 Å, all at 4.54 Å and half at 5.55 Å) lies 3.6 meV per Cu higher. The list leaves out the state without moments, which lies at +34.", "Parallel spins gain 45 meV per Cu by a distortion that changes the crystal's symmetry, to which an opposed order led, and the comparison allows for that.", "It is a half-metal, with its gap in the majority spin."]}}